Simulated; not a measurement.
{"series": "A film of a polar (Pca2₁) fluorite-type crystal (001), 8 cation planes thick, at the polar bulk's lattice, between Cu(111) electrodes", "what_changes": "the film", "about": "These values are gathered from the members' own records, and the series may have further members that aren't given here. A pair of members is compared in the methods that have both. The methods disagree on it if two put it in opposite orders, each by more than any stated margin, and it's otherwise too close to tell if one is within that margin. Signs are counted likewise. A percentage is null where the mean size is within the margin. Agreement between methods doesn't show that they're right.", "quantities": [{"quantity": "the electron barrier at the top electrode, with the polarisation pointing towards it, with HSE06's band edges, in eV", "methods_and_checks": ["Each is a shorted, periodic stack at 0 K, relaxed in r²SCAN+rVV10 in VASP from one domain, with interfaces that the learned potential PET-MAD proposed. The other methods are single points on that structure. The electrodes are strained onto the film, by amounts and in cells that can differ between members. An alloy is one ordered arrangement. A stack with an electrode of pure Fe, Co or Ni has collinear spin, and any other has no spin, even if it's magnetic. A barrier is the distance from the Fermi level to the film's band edge, extrapolated to its outermost cations along the straight line of the electrostatic potential at its middle's atoms, whose slope is the field. In a polar (001) fluorite that line is fitted with a tail from each face, which falls to 31% a plane, so its field is the one that the middle would have without the faces' distortions. The values with HSE06's edges are r²SCAN+rVV10's, moved by HSE06's shift of the edge in the film's bulk, so for one bulk their changes are r²SCAN+rVV10's own. These ideal interfaces miss our marks against measured ones, which are rough, oxidised and full of defects. Our 52 barriers with HSE06's edges are a mean of 0.6 eV (28%) off, counting three that we couldn't calculate as wholly wrong, and their changes between electrodes 0.47 eV (94%), with 71% of signs right. In GaN the Fermi level always came out too near the valence band, by up to 1.2 eV. In our own tests, HSE06 in the whole stack differed from its edges alone by a mean of 0.15 eV, and by up to 0.7 (25%). An electrode twice as thick moved two stacks' barriers by up to 0.07 eV (3%), and Quantum ESPRESSO matched VASP's PBEsol barriers to a mean of 0.01 eV (under 1%). Faces of nearly the same energy can have very different barriers, and the search can miss a lower one. Between HfO₂, Hf₀.₅Zr₀.₅O₂ and ZrO₂ on one electrode, beyond the usual shift between those films, 30% of the barriers differed by over 0.25 eV (14% of their mean), and the worst by 2.5 eV, which can reverse the change on switching. So such a difference may come from the face that was found, and not from the film or electrode."], "members": [{"member": "HfO₂", "note": "Its cell has 79 Å², with an electrode strained by up to 5%.", "HSE06's edges on r²SCAN+rVV10's line-up": 3.43}, {"member": "Hf₀.₅Zr₀.₅O₂", "note": "Its cell has 79 Å², with an electrode strained by up to 5%. The film is reconstructed at the face that the polarisation points towards, which can move a barrier by several tenths of an eV.", "HSE06's edges on r²SCAN+rVV10's line-up": 3.16}, {"member": "ZrO₂", "note": "Its cell has 80 Å², with an electrode strained by up to 4%. The film is reconstructed at the face that the polarisation points towards, which can move a barrier by several tenths of an eV.", "HSE06's edges on r²SCAN+rVV10's line-up": 2.94}]}, {"quantity": "the electron barrier at the top electrode, with the polarisation pointing towards it, in eV", "methods_and_checks": ["Each is a shorted, periodic stack at 0 K, relaxed in r²SCAN+rVV10 in VASP from one domain, with interfaces that the learned potential PET-MAD proposed. The other methods are single points on that structure. The electrodes are strained onto the film, by amounts and in cells that can differ between members. An alloy is one ordered arrangement. A stack with an electrode of pure Fe, Co or Ni has collinear spin, and any other has no spin, even if it's magnetic. A barrier is the distance from the Fermi level to the film's band edge, extrapolated to its outermost cations along the straight line of the electrostatic potential at its middle's atoms, whose slope is the field. In a polar (001) fluorite that line is fitted with a tail from each face, which falls to 31% a plane, so its field is the one that the middle would have without the faces' distortions. These ideal interfaces miss our marks against measured ones, which are rough, oxidised and full of defects. Our 52 barriers with HSE06's edges are a mean of 0.6 eV (28%) off, counting three that we couldn't calculate as wholly wrong, and their changes between electrodes 0.47 eV (94%), with 71% of signs right. In GaN the Fermi level always came out too near the valence band, by up to 1.2 eV. In our own tests, HSE06 in the whole stack differed from its edges alone by a mean of 0.15 eV, and by up to 0.7 (25%). An electrode twice as thick moved two stacks' barriers by up to 0.07 eV (3%), and Quantum ESPRESSO matched VASP's PBEsol barriers to a mean of 0.01 eV (under 1%). Faces of nearly the same energy can have very different barriers, and the search can miss a lower one. Between HfO₂, Hf₀.₅Zr₀.₅O₂ and ZrO₂ on one electrode, beyond the usual shift between those films, 30% of the barriers differed by over 0.25 eV (14% of their mean), and the worst by 2.5 eV, which can reverse the change on switching. So such a difference may come from the face that was found, and not from the film or electrode."], "members": [{"member": "HfO₂", "note": "Its cell has 79 Å², with an electrode strained by up to 5%.", "r²SCAN+rVV10": 3.01, "PBEsol": 2.68, "LDA": 2.57, "RPBE": 2.8}, {"member": "Hf₀.₅Zr₀.₅O₂", "note": "Its cell has 79 Å², with an electrode strained by up to 5%. The film is reconstructed at the face that the polarisation points towards, which can move a barrier by several tenths of an eV.", "r²SCAN+rVV10": 2.74, "PBEsol": 2.42, "LDA": 2.36, "RPBE": 2.49}, {"member": "ZrO₂", "note": "Its cell has 80 Å², with an electrode strained by up to 4%. The film is reconstructed at the face that the polarisation points towards, which can move a barrier by several tenths of an eV.", "r²SCAN+rVV10": 2.53, "PBEsol": 2.23, "LDA": 2.18, "RPBE": 2.27}], "agreement": {"margin": 0.05, "all methods": {"on_each_member's_sign": {"agree": 3, "disagree": 0}, "on_each_pair's_order": {"agree": 3, "disagree": 0}}, "PBEsol against r²SCAN+rVV10": {"on_each_member's_sign": {"agree": 3, "disagree": 0}, "on_each_pair's_order": {"agree": 3, "disagree": 0}, "mean_difference": -0.317, "mean_absolute_difference_as_percent_of_the_mean_size": 11.5, "mean_absolute_difference_in_changes_between_members_as_percent_of_their_mean_size": 6.2}, "LDA against r²SCAN+rVV10": {"on_each_member's_sign": {"agree": 3, "disagree": 0}, "on_each_pair's_order": {"agree": 3, "disagree": 0}, "mean_difference": -0.39, "mean_absolute_difference_as_percent_of_the_mean_size": 14.1, "mean_absolute_difference_in_changes_between_members_as_percent_of_their_mean_size": 18.8}, "RPBE against r²SCAN+rVV10": {"on_each_member's_sign": {"agree": 3, "disagree": 0}, "on_each_pair's_order": {"agree": 3, "disagree": 0}, "mean_difference": -0.24, "mean_absolute_difference_as_percent_of_the_mean_size": 8.7, "mean_absolute_difference_in_changes_between_members_as_percent_of_their_mean_size": 10.4}}}, {"quantity": "the electron barrier at the top electrode, with the polarisation pointing away from it, with HSE06's band edges, in eV", "methods_and_checks": ["Each is a shorted, periodic stack at 0 K, relaxed in r²SCAN+rVV10 in VASP from one domain, with interfaces that the learned potential PET-MAD proposed. The other methods are single points on that structure. The electrodes are strained onto the film, by amounts and in cells that can differ between members. An alloy is one ordered arrangement. A stack with an electrode of pure Fe, Co or Ni has collinear spin, and any other has no spin, even if it's magnetic. A barrier is the distance from the Fermi level to the film's band edge, extrapolated to its outermost cations along the straight line of the electrostatic potential at its middle's atoms, whose slope is the field. In a polar (001) fluorite that line is fitted with a tail from each face, which falls to 31% a plane, so its field is the one that the middle would have without the faces' distortions. The values with HSE06's edges are r²SCAN+rVV10's, moved by HSE06's shift of the edge in the film's bulk, so for one bulk their changes are r²SCAN+rVV10's own. These ideal interfaces miss our marks against measured ones, which are rough, oxidised and full of defects. Our 52 barriers with HSE06's edges are a mean of 0.6 eV (28%) off, counting three that we couldn't calculate as wholly wrong, and their changes between electrodes 0.47 eV (94%), with 71% of signs right. In GaN the Fermi level always came out too near the valence band, by up to 1.2 eV. In our own tests, HSE06 in the whole stack differed from its edges alone by a mean of 0.15 eV, and by up to 0.7 (25%). An electrode twice as thick moved two stacks' barriers by up to 0.07 eV (3%), and Quantum ESPRESSO matched VASP's PBEsol barriers to a mean of 0.01 eV (under 1%). Faces of nearly the same energy can have very different barriers, and the search can miss a lower one. Between HfO₂, Hf₀.₅Zr₀.₅O₂ and ZrO₂ on one electrode, beyond the usual shift between those films, 30% of the barriers differed by over 0.25 eV (14% of their mean), and the worst by 2.5 eV, which can reverse the change on switching. So such a difference may come from the face that was found, and not from the film or electrode."], "members": [{"member": "HfO₂", "note": "Its cell has 79 Å², with an electrode strained by up to 5%.", "HSE06's edges on r²SCAN+rVV10's line-up": 2.84}, {"member": "Hf₀.₅Zr₀.₅O₂", "note": "Its cell has 79 Å², with an electrode strained by up to 5%. The film is reconstructed at the face that the polarisation points towards, which can move a barrier by several tenths of an eV.", "HSE06's edges on r²SCAN+rVV10's line-up": 2.31}, {"member": "ZrO₂", "note": "Its cell has 80 Å², with an electrode strained by up to 4%. The film is reconstructed at the face that the polarisation points towards, which can move a barrier by several tenths of an eV.", "HSE06's edges on r²SCAN+rVV10's line-up": 2.23}]}, {"quantity": "the electron barrier at the top electrode, with the polarisation pointing away from it, in eV", "methods_and_checks": ["Each is a shorted, periodic stack at 0 K, relaxed in r²SCAN+rVV10 in VASP from one domain, with interfaces that the learned potential PET-MAD proposed. The other methods are single points on that structure. The electrodes are strained onto the film, by amounts and in cells that can differ between members. An alloy is one ordered arrangement. A stack with an electrode of pure Fe, Co or Ni has collinear spin, and any other has no spin, even if it's magnetic. A barrier is the distance from the Fermi level to the film's band edge, extrapolated to its outermost cations along the straight line of the electrostatic potential at its middle's atoms, whose slope is the field. In a polar (001) fluorite that line is fitted with a tail from each face, which falls to 31% a plane, so its field is the one that the middle would have without the faces' distortions. These ideal interfaces miss our marks against measured ones, which are rough, oxidised and full of defects. Our 52 barriers with HSE06's edges are a mean of 0.6 eV (28%) off, counting three that we couldn't calculate as wholly wrong, and their changes between electrodes 0.47 eV (94%), with 71% of signs right. In GaN the Fermi level always came out too near the valence band, by up to 1.2 eV. In our own tests, HSE06 in the whole stack differed from its edges alone by a mean of 0.15 eV, and by up to 0.7 (25%). An electrode twice as thick moved two stacks' barriers by up to 0.07 eV (3%), and Quantum ESPRESSO matched VASP's PBEsol barriers to a mean of 0.01 eV (under 1%). Faces of nearly the same energy can have very different barriers, and the search can miss a lower one. Between HfO₂, Hf₀.₅Zr₀.₅O₂ and ZrO₂ on one electrode, beyond the usual shift between those films, 30% of the barriers differed by over 0.25 eV (14% of their mean), and the worst by 2.5 eV, which can reverse the change on switching. So such a difference may come from the face that was found, and not from the film or electrode."], "members": [{"member": "HfO₂", "note": "Its cell has 79 Å², with an electrode strained by up to 5%.", "r²SCAN+rVV10": 2.41, "PBEsol": 2.11, "LDA": 2.03, "RPBE": 2.23}, {"member": "Hf₀.₅Zr₀.₅O₂", "note": "Its cell has 79 Å², with an electrode strained by up to 5%. The film is reconstructed at the face that the polarisation points towards, which can move a barrier by several tenths of an eV.", "r²SCAN+rVV10": 1.88, "PBEsol": 1.61, "LDA": 1.57, "RPBE": 1.66}, {"member": "ZrO₂", "note": "Its cell has 80 Å², with an electrode strained by up to 4%. The film is reconstructed at the face that the polarisation points towards, which can move a barrier by several tenths of an eV.", "r²SCAN+rVV10": 1.82, "PBEsol": 1.55, "LDA": 1.52, "RPBE": 1.59}], "agreement": {"margin": 0.05, "all methods": {"on_each_member's_sign": {"agree": 3, "disagree": 0}, "on_each_pair's_order": {"agree": 2, "disagree": 0, "too_close_to_tell": 1}}, "PBEsol against r²SCAN+rVV10": {"on_each_member's_sign": {"agree": 3, "disagree": 0}, "on_each_pair's_order": {"agree": 3, "disagree": 0}, "mean_difference": -0.28, "mean_absolute_difference_as_percent_of_the_mean_size": 13.7, "mean_absolute_difference_in_changes_between_members_as_percent_of_their_mean_size": 5.1}, "LDA against r²SCAN+rVV10": {"on_each_member's_sign": {"agree": 3, "disagree": 0}, "on_each_pair's_order": {"agree": 2, "disagree": 0, "too_close_to_tell": 1}, "mean_difference": -0.33, "mean_absolute_difference_as_percent_of_the_mean_size": 16.2, "mean_absolute_difference_in_changes_between_members_as_percent_of_their_mean_size": 13.6}, "RPBE against r²SCAN+rVV10": {"on_each_member's_sign": {"agree": 3, "disagree": 0}, "on_each_pair's_order": {"agree": 3, "disagree": 0}, "mean_difference": -0.21, "mean_absolute_difference_as_percent_of_the_mean_size": 10.3, "mean_absolute_difference_in_changes_between_members_as_percent_of_their_mean_size": 8.5}}}, {"quantity": "the upward polarisation in the film's middle, as a share of the bulk's at the same strain, after relaxing from the upward state", "methods_and_checks": ["Each is a shorted, periodic stack at 0 K, relaxed in r²SCAN+rVV10 in VASP from one domain, with interfaces that the learned potential PET-MAD proposed. The other methods are single points on that structure. The electrodes are strained onto the film, by amounts and in cells that can differ between members. An alloy is one ordered arrangement. A stack with an electrode of pure Fe, Co or Ni has collinear spin, and any other has no spin, even if it's magnetic. The barriers' changes on switching also miss our mark. Eight are a mean of 0.7 eV (130%) from measured ones, which is worse than guessing no change. SrRuO₃'s screening length on BaTiO₃ is 2.1 and 3.4 times two measured ones. An electrode twice as thick moved two stacks' changes by 0.05 eV (14 and 10%). Faces of nearly the same energy can have very different barriers, and the search can miss a lower one. Between HfO₂, Hf₀.₅Zr₀.₅O₂ and ZrO₂ on one electrode, beyond the usual shift between those films, 30% of the barriers differed by over 0.25 eV (14% of their mean), and the worst by 2.5 eV, which can reverse the change on switching. So such a difference may come from the face that was found, and not from the film or electrode."], "members": [{"member": "HfO₂", "note": "Its cell has 79 Å², with an electrode strained by up to 5%.", "r²SCAN+rVV10": 1.08}, {"member": "Hf₀.₅Zr₀.₅O₂", "note": "Its cell has 79 Å², with an electrode strained by up to 5%. The film is reconstructed at the face that the polarisation points towards, which can move a barrier by several tenths of an eV.", "r²SCAN+rVV10": 1.13}, {"member": "ZrO₂", "note": "Its cell has 80 Å², with an electrode strained by up to 4%. The film is reconstructed at the face that the polarisation points towards, which can move a barrier by several tenths of an eV.", "r²SCAN+rVV10": 1.14}]}, {"quantity": "the top electrode's electron barrier with the polarisation pointing away from it, less that with it pointing towards it, in eV", "methods_and_checks": ["Each is a shorted, periodic stack at 0 K, relaxed in r²SCAN+rVV10 in VASP from one domain, with interfaces that the learned potential PET-MAD proposed. The other methods are single points on that structure. The electrodes are strained onto the film, by amounts and in cells that can differ between members. An alloy is one ordered arrangement. A stack with an electrode of pure Fe, Co or Ni has collinear spin, and any other has no spin, even if it's magnetic. A barrier is the distance from the Fermi level to the film's band edge, extrapolated to its outermost cations along the straight line of the electrostatic potential at its middle's atoms, whose slope is the field. In a polar (001) fluorite that line is fitted with a tail from each face, which falls to 31% a plane, so its field is the one that the middle would have without the faces' distortions. A cubic electrode on a perovskite starts from one registry in both polarities, and otherwise each polarity has its own lowest interfaces. A change in their bonding can outweigh the imperfect screening, and reverse the sign. The barriers' changes on switching also miss our mark. Eight are a mean of 0.7 eV (130%) from measured ones, which is worse than guessing no change. SrRuO₃'s screening length on BaTiO₃ is 2.1 and 3.4 times two measured ones. An electrode twice as thick moved two stacks' changes by 0.05 eV (14 and 10%). Faces of nearly the same energy can have very different barriers, and the search can miss a lower one. Between HfO₂, Hf₀.₅Zr₀.₅O₂ and ZrO₂ on one electrode, beyond the usual shift between those films, 30% of the barriers differed by over 0.25 eV (14% of their mean), and the worst by 2.5 eV, which can reverse the change on switching. So such a difference may come from the face that was found, and not from the film or electrode."], "members": [{"member": "HfO₂", "note": "Its cell has 79 Å², with an electrode strained by up to 5%.", "r²SCAN+rVV10": -0.6, "PBEsol": -0.57, "LDA": -0.54, "RPBE": -0.57}, {"member": "Hf₀.₅Zr₀.₅O₂", "note": "Its cell has 79 Å², with an electrode strained by up to 5%. The film is reconstructed at the face that the polarisation points towards, which can move a barrier by several tenths of an eV.", "r²SCAN+rVV10": -0.86, "PBEsol": -0.81, "LDA": -0.79, "RPBE": -0.83}, {"member": "ZrO₂", "note": "Its cell has 80 Å², with an electrode strained by up to 4%. The film is reconstructed at the face that the polarisation points towards, which can move a barrier by several tenths of an eV.", "r²SCAN+rVV10": -0.72, "PBEsol": -0.67, "LDA": -0.66, "RPBE": -0.68}], "agreement": {"margin": 0.05, "all methods": {"on_each_member's_sign": {"agree": 3, "disagree": 0}, "on_each_pair's_order": {"agree": 3, "disagree": 0}}, "PBEsol against r²SCAN+rVV10": {"on_each_member's_sign": {"agree": 3, "disagree": 0}, "on_each_pair's_order": {"agree": 3, "disagree": 0}, "mean_difference": 0.0433, "mean_absolute_difference_as_percent_of_the_mean_size": 6.0, "mean_absolute_difference_in_changes_between_members_as_percent_of_their_mean_size": 7.7}, "LDA against r²SCAN+rVV10": {"on_each_member's_sign": {"agree": 3, "disagree": 0}, "on_each_pair's_order": {"agree": 3, "disagree": 0}, "mean_difference": 0.0633, "mean_absolute_difference_as_percent_of_the_mean_size": 8.7, "mean_absolute_difference_in_changes_between_members_as_percent_of_their_mean_size": 3.8}, "RPBE against r²SCAN+rVV10": {"on_each_member's_sign": {"agree": 3, "disagree": 0}, "on_each_pair's_order": {"agree": 3, "disagree": 0}, "mean_difference": 0.0333, "mean_absolute_difference_as_percent_of_the_mean_size": 4.6, "mean_absolute_difference_in_changes_between_members_as_percent_of_their_mean_size": 3.8}}}, {"quantity": "the top electrode's effective screening length, in Å", "methods_and_checks": ["Each is a shorted, periodic stack at 0 K, relaxed in r²SCAN+rVV10 in VASP from one domain, with interfaces that the learned potential PET-MAD proposed. The other methods are single points on that structure. The electrodes are strained onto the film, by amounts and in cells that can differ between members. An alloy is one ordered arrangement. A stack with an electrode of pure Fe, Co or Ni has collinear spin, and any other has no spin, even if it's magnetic. A barrier is the distance from the Fermi level to the film's band edge, extrapolated to its outermost cations along the straight line of the electrostatic potential at its middle's atoms, whose slope is the field. In a polar (001) fluorite that line is fitted with a tail from each face, which falls to 31% a plane, so its field is the one that the middle would have without the faces' distortions. The effective screening length is ε₀ times the barrier's change on switching, over the displacement field's. A cubic electrode on a perovskite starts from one registry in both polarities, and otherwise each polarity has its own lowest interfaces. A change in their bonding can outweigh the imperfect screening, and reverse the sign. The barriers' changes on switching also miss our mark. Eight are a mean of 0.7 eV (130%) from measured ones, which is worse than guessing no change. SrRuO₃'s screening length on BaTiO₃ is 2.1 and 3.4 times two measured ones. An electrode twice as thick moved two stacks' changes by 0.05 eV (14 and 10%). Faces of nearly the same energy can have very different barriers, and the search can miss a lower one. Between HfO₂, Hf₀.₅Zr₀.₅O₂ and ZrO₂ on one electrode, beyond the usual shift between those films, 30% of the barriers differed by over 0.25 eV (14% of their mean), and the worst by 2.5 eV, which can reverse the change on switching. So such a difference may come from the face that was found, and not from the film or electrode."], "members": [{"member": "HfO₂", "note": "Its cell has 79 Å², with an electrode strained by up to 5%.", "r²SCAN+rVV10": -0.044}, {"member": "Hf₀.₅Zr₀.₅O₂", "note": "Its cell has 79 Å², with an electrode strained by up to 5%. The film is reconstructed at the face that the polarisation points towards, which can move a barrier by several tenths of an eV.", "r²SCAN+rVV10": -0.059}, {"member": "ZrO₂", "note": "Its cell has 80 Å², with an electrode strained by up to 4%. The film is reconstructed at the face that the polarisation points towards, which can move a barrier by several tenths of an eV.", "r²SCAN+rVV10": -0.05}]}, {"quantity": "the field along the polarisation, in MV/cm", "methods_and_checks": ["Each is a shorted, periodic stack at 0 K, relaxed in r²SCAN+rVV10 in VASP from one domain, with interfaces that the learned potential PET-MAD proposed. The other methods are single points on that structure. The electrodes are strained onto the film, by amounts and in cells that can differ between members. An alloy is one ordered arrangement. A stack with an electrode of pure Fe, Co or Ni has collinear spin, and any other has no spin, even if it's magnetic. A barrier is the distance from the Fermi level to the film's band edge, extrapolated to its outermost cations along the straight line of the electrostatic potential at its middle's atoms, whose slope is the field. In a polar (001) fluorite that line is fitted with a tail from each face, which falls to 31% a plane, so its field is the one that the middle would have without the faces' distortions. A cubic electrode on a perovskite starts from one registry in both polarities, and otherwise each polarity has its own lowest interfaces. A change in their bonding can outweigh the imperfect screening, and reverse the sign. The barriers' changes on switching also miss our mark. Eight are a mean of 0.7 eV (130%) from measured ones, which is worse than guessing no change. SrRuO₃'s screening length on BaTiO₃ is 2.1 and 3.4 times two measured ones. An electrode twice as thick moved two stacks' changes by 0.05 eV (14 and 10%). Faces of nearly the same energy can have very different barriers, and the search can miss a lower one. Between HfO₂, Hf₀.₅Zr₀.₅O₂ and ZrO₂ on one electrode, beyond the usual shift between those films, 30% of the barriers differed by over 0.25 eV (14% of their mean), and the worst by 2.5 eV, which can reverse the change on switching. So such a difference may come from the face that was found, and not from the film or electrode."], "members": [{"member": "HfO₂", "note": "Its cell has 79 Å², with an electrode strained by up to 5%.", "r²SCAN+rVV10": 3.42, "PBEsol": 3.26, "LDA": 3.09, "RPBE": 3.29}, {"member": "Hf₀.₅Zr₀.₅O₂", "note": "Its cell has 79 Å², with an electrode strained by up to 5%. The film is reconstructed at the face that the polarisation points towards, which can move a barrier by several tenths of an eV.", "r²SCAN+rVV10": 4.92, "PBEsol": 4.66, "LDA": 4.55, "RPBE": 4.76}, {"member": "ZrO₂", "note": "Its cell has 80 Å², with an electrode strained by up to 4%. The film is reconstructed at the face that the polarisation points towards, which can move a barrier by several tenths of an eV.", "r²SCAN+rVV10": 4.08, "PBEsol": 3.84, "LDA": 3.74, "RPBE": 3.9}], "agreement": {"margin": 0.3, "all methods": {"on_each_member's_sign": {"agree": 3, "disagree": 0}, "on_each_pair's_order": {"agree": 3, "disagree": 0}}, "PBEsol against r²SCAN+rVV10": {"on_each_member's_sign": {"agree": 3, "disagree": 0}, "on_each_pair's_order": {"agree": 3, "disagree": 0}, "mean_difference": -0.22, "mean_absolute_difference_as_percent_of_the_mean_size": 5.3, "mean_absolute_difference_in_changes_between_members_as_percent_of_their_mean_size": 6.7}, "LDA against r²SCAN+rVV10": {"on_each_member's_sign": {"agree": 3, "disagree": 0}, "on_each_pair's_order": {"agree": 3, "disagree": 0}, "mean_difference": -0.347, "mean_absolute_difference_as_percent_of_the_mean_size": 8.4, "mean_absolute_difference_in_changes_between_members_as_percent_of_their_mean_size": 2.7}, "RPBE against r²SCAN+rVV10": {"on_each_member's_sign": {"agree": 3, "disagree": 0}, "on_each_pair's_order": {"agree": 3, "disagree": 0}, "mean_difference": -0.157, "mean_absolute_difference_as_percent_of_the_mean_size": 3.8, "mean_absolute_difference_in_changes_between_members_as_percent_of_their_mean_size": 3.3}}}]}